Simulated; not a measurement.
{"material": "amorphous Sc₂Sn₂O₇ on Si", "family": "amorphous insulators on silicon, germanium and other cubic channels", "design": {"channel": "Si", "host": "Sc", "guest": "Sn", "share": 0.5, "nitrogen": 0}, "what": "one cell of amorphous Sc₂Sn₂O₇", "formula": "Sc20Sn20O70", "method": "Quenched from the melt with the learned potential PET-MAD, which also gave the vibrations, and relaxed with its cell in r²SCAN (our DFT code). The gap with vibrations is from one snapshot, so its difference from the gap at rest is noisy. A gap is at Γ. It passes over one filled level for every 20 anions, and up to as many empty ones that are spread over fewer than ten atoms. The optical permittivity is from r²SCAN in VASP.", "check_against_measurements": {"summary": "This method failed its check, against internal photoemission from one group on 12 channels and photoemission from seven groups on silicon. Between channels, a change in the insulator's conduction edge over the channel's valence edge was 0.68 eV off (root mean square), where 0.5 was allowed and predicting no change gives 0.70. A change of insulator was 0.69 eV off for electrons, against 0.64, and 0.87 for holes, against 0.92. Without silica, both were about twice as far off as predicting no change. Against internal photoemission, the conduction edges of insulators other than silica lay 0.5 eV too low on silicon, on average, and 0.5 eV too high on germanium. Barriers for holes were 0.7 eV too high on average, and Al₂O₃'s and HfO₂'s on silicon 0.9 to 2.3 eV too high. Nine of the alloy channels weren't compared, SiGe among them. The channel's gap, which the barrier for electrons subtracts, is unchecked, as are the density, the permittivity and the bonds.", "properties": {}}, "caveats": ["By our own rule, a cell is partly crystallised if its cations' strongest Bragg peak is over half a perfect crystal's. Glassy ones have 0.15 to 0.4 of it, and some lie between.", "The hybrid's gaps of these glasses can miss those of real films by about 2 eV either way. Silica's is 9.9 eV against a measured 8.9 (Afanas'ev and Stesmans, 2000)."], "quench_ps": 13.8, "partly_crystallised": false, "density_g_cm3": 4.551, "optical_permittivity_zz": 3.583, "gap_ev": {"r2scan": 2.884, "hse06": 3.893, "dielectric_dependent_pbe0": 4.906, "dielectric_dependent_pbe0_with_vibrations": 4.797}, "cations": {"Sc": {"anions_around": 5.85, "median_bond_angstrom": 2.109}, "Sn": {"anions_around": 5.5, "median_bond_angstrom": 2.044}}, "largest_force_left_ev_angstrom": 0.048, "structure_from_learned_potential": {"lattice_angstrom": [[11.696, 0.0, 0.0], [0.0, 11.696, 0.0], [0.0, 0.0, 11.696]], "sites_fractional": [["Sc", 0.135, 0.7512, 0.0442], ["O", 0.4973, 0.1816, 0.0225], ["O", 0.3174, 0.9883, 0.8084], ["Sc", 0.4683, 0.2501, 0.6077], ["O", 0.8837, 0.4025, 0.3367], ["O", 0.6973, 0.3395, 0.9646], ["O", 0.2414, 0.831, 0.6483], ["Sn", 0.1734, 0.1841, 0.5944], ["O", 0.6893, 0.2891, 0.3828], ["O", 0.4588, 0.103, 0.6917], ["O", 0.1193, 0.7681, 0.2157], ["O", 0.4807, 0.3403, 0.7803], ["O", 0.6261, 0.6327, 0.6553], ["O", 0.9786, 0.7827, 0.5655], ["Sn", 0.0768, 0.5551, 0.8497], ["Sc", 0.2895, 0.3607, 0.7925], ["Sn", 0.9307, 0.0265, 0.0599], ["O", 0.9552, 0.8487, 0.0539], ["Sc", 0.6688, 0.1731, 0.0321], ["Sn", 0.0385, 0.6201, 0.5391], ["O", 0.2303, 0.6553, 0.8867], ["Sc", 0.3726, 0.9635, 0.6435], ["Sc", 0.8738, 0.8468, 0.6907], ["O", 0.0551, 0.9329, 0.3908], ["Sn", 0.1503, 0.9816, 0.8217], ["O", 0.2391, 0.6048, 0.1081], ["O", 0.3867, 0.6397, 0.2987], ["O", 0.6381, 0.1307, 0.8585], ["O", 0.913, 0.4811, 0.8385], ["Sn", 0.5562, 0.2136, 0.3186], ["Sn", 0.4551, 0.4962, 0.2527], ["O", 0.0348, 0.9516, 0.6923], ["O", 0.427, 0.7382, 0.0239], ["O", 0.2973, 0.217, 0.9145], ["Sc", 0.2166, 0.6364, 0.2925], ["Sc", 0.1644, 0.4449, 0.1177], ["O", 0.0502, 0.3565, 0.0079], ["Sn", 0.8468, 0.7251, 0.9973], ["O", 0.226, 0.0262, 0.5552], ["O", 0.7667, 0.0258, 0.0159], ["O", 0.8294, 0.4371, 0.1209], ["Sn", 0.5857, 0.7948, 0.6218], ["Sc", 0.655, 0.485, 0.0568], ["O", 0.669, 0.1628, 0.2065], ["O", 0.158, 0.2604, 0.4365], ["Sc", 0.9661, 0.8148, 0.2574], ["Sc", 0.9853, 0.3204, 0.4489], ["Sn", 0.0696, 0.0733, 0.2884], ["Sn", 0.5211, 0.5023, 0.7157], ["O", 0.6953, 0.8134, 0.9819], ["Sc", 0.9537, 0.3916, 0.6831], ["O", 0.9539, 0.1934, 0.3275], ["O", 0.7476, 0.811, 0.561], ["Sn", 0.2843, 0.6868, 0.7238], ["Sn", 0.1205, 0.8783, 0.5366], ["Sc", 0.3868, 0.3032, 0.0439], ["O", 0.2985, 0.2843, 0.6386], ["Sn", 0.2837, 0.2625, 0.3147], ["O", 0.8591, 0.212, 0.0791], ["O", 0.4872, 0.8938, 0.5386], ["O", 0.6439, 0.2441, 0.6191], ["O", 0.1335, 0.1471, 0.7642], ["O", 0.9261, 0.9815, 0.2279], ["O", 0.8236, 0.9981, 0.7612], ["O", 0.2821, 0.4364, 0.9567], ["O", 0.8568, 0.689, 0.1731], ["O", 0.4651, 0.4715, 0.0748], ["O", 0.9255, 0.6535, 0.3851], ["O", 0.0808, 0.0976, 0.1157], ["O", 0.0536, 0.4531, 0.5395], ["O", 0.2326, 0.2819, 0.1316], ["O", 0.0724, 0.5197, 0.2385], ["Sn", 0.9034, 0.5417, 0.2465], ["O", 0.7461, 0.5901, 0.9555], ["O", 0.3474, 0.5289, 0.7119], ["Sn", 0.8798, 0.3524, 0.9701], ["Sn", 0.5361, 0.773, 0.9013], ["O", 0.6207, 0.4831, 0.225], ["O", 0.2847, 0.4391, 0.2867], ["O", 0.443, 0.302, 0.2271], ["O", 0.1653, 0.7016, 0.4555], ["O", 0.0107, 0.0771, 0.9123], ["O", 0.2371, 0.1003, 0.2943], ["O", 0.6998, 0.5368, 0.4448], ["O", 0.8669, 0.2648, 0.8107], ["O", 0.1604, 0.8803, 0.9497], ["O", 0.8763, 0.7374, 0.821], ["O", 0.0059, 0.2207, 0.6065], ["Sc", 0.8198, 0.269, 0.2468], ["Sc", 0.4434, 0.0977, 0.867], ["O", 0.5255, 0.9471, 0.9094], ["O", 0.848, 0.3494, 0.5603], ["O", 0.5161, 0.5879, 0.8751], ["O", 0.114, 0.6381, 0.7003], ["Sc", 0.7908, 0.6545, 0.5012], ["O", 0.6918, 0.4458, 0.7323], ["Sc", 0.9488, 0.1217, 0.7501], ["Sc", 0.6751, 0.2785, 0.7809], ["Sn", 0.6957, 0.9653, 0.8737], ["Sc", 0.1394, 0.2058, 0.9944], ["O", 0.4276, 0.2076, 0.4292], ["O", 0.4377, 0.7711, 0.7433], ["O", 0.8817, 0.5804, 0.6304], ["O", 0.5178, 0.4222, 0.5585], ["Sc", 0.7794, 0.5897, 0.7775], ["O", 0.6587, 0.827, 0.7721], ["O", 0.017, 0.6308, 0.9898], ["Sn", 0.6878, 0.389, 0.5251], ["Sn", 0.3656, 0.5861, 0.986], ["O", 0.1202, 0.4076, 0.7763]]}, "structure_after_r2scan": {"lattice_angstrom": [[11.521, -0.086, 0.326], [-0.086, 11.941, 0.299], [0.326, 0.299, 11.668]], "sites_fractional": [["Sc", 0.1486, 0.7353, 0.0318], ["O", 0.4782, 0.1698, 0.0017], ["O", 0.3086, 0.9852, 0.8116], ["Sc", 0.4742, 0.2571, 0.6012], ["O", 0.9152, 0.3875, 0.3226], ["O", 0.6942, 0.3349, 0.97], ["O", 0.24, 0.8309, 0.6452], ["Sn", 0.1819, 0.1838, 0.5966], ["O", 0.712, 0.2733, 0.3846], ["O", 0.4543, 0.1064, 0.683], ["O", 0.1179, 0.7747, 0.1993], ["O", 0.4817, 0.3447, 0.7676], ["O", 0.6191, 0.6438, 0.6148], ["O", 0.983, 0.7814, 0.5838], ["Sn", 0.0781, 0.5362, 0.8707], ["Sc", 0.2917, 0.3589, 0.7931], ["Sn", 0.9227, 0.02, 0.0657], ["O", 0.9324, 0.8493, 0.0659], ["Sc", 0.6433, 0.1705, 0.027], ["Sn", 0.0403, 0.6264, 0.5522], ["O", 0.234, 0.6303, 0.8891], ["Sc", 0.3717, 0.9635, 0.6417], ["Sc", 0.8669, 0.8518, 0.6935], ["O", 0.0561, 0.922, 0.3892], ["Sn", 0.1378, 0.9776, 0.8187], ["O", 0.2436, 0.5905, 0.1113], ["O", 0.373, 0.6438, 0.3147], ["O", 0.6398, 0.1339, 0.8514], ["O", 0.9106, 0.4798, 0.8428], ["Sn", 0.5662, 0.2584, 0.303], ["Sn", 0.435, 0.5087, 0.2616], ["O", 0.0292, 0.9585, 0.6836], ["O", 0.4017, 0.7416, 0.0041], ["O", 0.2696, 0.2167, 0.9177], ["Sc", 0.2004, 0.6585, 0.296], ["Sc", 0.1549, 0.4467, 0.1483], ["O", 0.0538, 0.3966, 0.0064], ["Sn", 0.8431, 0.7218, 0.0036], ["O", 0.2308, 0.0294, 0.5541], ["O", 0.7584, 0.0381, 0.0196], ["O", 0.8215, 0.4169, 0.1313], ["Sn", 0.5881, 0.8088, 0.6133], ["Sc", 0.6647, 0.4676, 0.0771], ["O", 0.6799, 0.1977, 0.1895], ["O", 0.1722, 0.2651, 0.4419], ["Sc", 0.9573, 0.8109, 0.2529], ["Sc", 0.0013, 0.3202, 0.4512], ["Sn", 0.0689, 0.061, 0.286], ["Sn", 0.5257, 0.5103, 0.6991], ["O", 0.6885, 0.8125, 0.9779], ["Sc", 0.963, 0.3933, 0.6849], ["O", 0.9709, 0.1867, 0.3361], ["O", 0.7567, 0.8205, 0.5541], ["Sn", 0.2802, 0.6869, 0.7242], ["Sn", 0.1192, 0.8846, 0.5396], ["Sc", 0.3622, 0.2799, 0.0433], ["O", 0.3026, 0.2869, 0.6413], ["Sn", 0.2912, 0.2439, 0.3144], ["O", 0.9176, 0.2119, 0.0749], ["O", 0.4929, 0.9093, 0.5312], ["O", 0.6504, 0.2551, 0.6205], ["O", 0.1316, 0.1393, 0.7594], ["O", 0.9146, 0.9799, 0.2365], ["O", 0.8241, 0.0, 0.7648], ["O", 0.3229, 0.425, 0.9567], ["O", 0.8478, 0.6769, 0.1827], ["O", 0.4906, 0.5143, 0.0942], ["O", 0.9292, 0.6756, 0.3926], ["O", 0.0905, 0.0679, 0.1115], ["O", 0.0574, 0.4631, 0.536], ["O", 0.2016, 0.276, 0.1406], ["O", 0.0708, 0.5405, 0.2607], ["Sn", 0.8919, 0.5468, 0.2848], ["O", 0.7432, 0.5839, 0.9746], ["O", 0.3533, 0.5377, 0.6985], ["Sn", 0.8796, 0.3522, 0.9742], ["Sn", 0.5298, 0.7784, 0.8902], ["O", 0.5835, 0.4276, 0.2667], ["O", 0.2886, 0.4168, 0.276], ["O", 0.4318, 0.2529, 0.2014], ["O", 0.167, 0.7102, 0.4582], ["O", 0.0052, 0.063, 0.9122], ["O", 0.2357, 0.0896, 0.303], ["O", 0.7499, 0.5323, 0.4092], ["O", 0.8735, 0.2692, 0.8171], ["O", 0.1326, 0.8384, 0.9056], ["O", 0.8651, 0.7363, 0.825], ["O", 0.0128, 0.2316, 0.6126], ["Sc", 0.8421, 0.2604, 0.2447], ["Sc", 0.4337, 0.0913, 0.8571], ["O", 0.5201, 0.9479, 0.905], ["O", 0.8576, 0.3576, 0.5618], ["O", 0.5195, 0.6012, 0.8575], ["O", 0.113, 0.6262, 0.7113], ["Sc", 0.7855, 0.6612, 0.5113], ["O", 0.6878, 0.4597, 0.7395], ["Sc", 0.947, 0.1263, 0.7537], ["Sc", 0.6685, 0.2891, 0.7796], ["Sn", 0.6938, 0.9693, 0.8801], ["Sc", 0.1126, 0.2101, 0.0123], ["O", 0.4371, 0.2344, 0.425], ["O", 0.4333, 0.7817, 0.7361], ["O", 0.8751, 0.584, 0.6335], ["O", 0.5394, 0.4328, 0.543], ["Sc", 0.7829, 0.5862, 0.7944], ["O", 0.6574, 0.8362, 0.763], ["O", 0.011, 0.6356, 0.9922], ["Sn", 0.7049, 0.3862, 0.5054], ["Sn", 0.3781, 0.5794, 0.983], ["O", 0.123, 0.4023, 0.7806]]}, "run_times": ["r²SCAN and HSE06 on the channel's crystal in our DFT code (8 atoms): 26 s on 16 vCPUs (Intel Xeon).", "melt, quench and vibrations of the glass with PET-MAD, 6 runs (110 atoms): 2,367 to 4,949 s each on 4 vCPUs (AMD EPYC).", "r²SCAN relaxation of the glass in our DFT code, 6 runs (110 atoms): 185 to 1,303 s each on 16 vCPUs (AMD EPYC, Intel Xeon).", "levels of the glass in our DFT code, once with HSE06 and twice with dielectric-dependent PBE0, 6 runs (110 atoms): 324 to 819 s each on 16 vCPUs (AMD EPYC, Intel Xeon).", "melt and quench of the insulator on the channel with PET-MAD, 10 runs (225 atoms): 967 to 1,393 s each on 16 vCPUs (AMD EPYC).", "r²SCAN relaxation of the stack in our DFT code, 10 runs (225 atoms): 146 to 430 s each on 16 vCPUs (AMD EPYC, Intel Xeon)."]}